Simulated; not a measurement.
{"formula": "CaZrNi2As2", "space_group": "P6_3/mmc", "property": "electron–phonon coupling and superconductivity", "method": {"name": "Harmonic phonons and their coupling to the electrons by linear response in r²SCAN, without spin–orbit coupling, and then the isotropic Eliashberg equations, with an assumed μ* of 0.13, the conventional value (arXiv:cond-mat/9604124), which we take at the phonons' root mean square energy", "program": "dft", "known_error": "In our tests on 39 superconductors it gave 0.3 to 5.5 times the measured transition temperature, and typically 1.3 times, on 20 its λ was typically 1.5 times the value inferred from experiment, and a few metals that hardly superconduct, or don't, got transitions of up to 12 K."}, "notes": ["The mesh of phonons stands for a supercell 12 Å wide. The electrons' smearing of 0.4 eV, with which the phonons were calculated, can hide a weak charge-density wave. For the sums over the Fermi surface, the phonons and their coupling were interpolated onto a much denser mesh.", "In our test, V and two compounds of Ni got three to five times their measured transitions, and other crystals that are rich in V, Cr or Ni may too.", "A transition temperature of zero means that none was found down to 0.1 K.", "Our own script gets the gap at 0 K, which is Δ and not 2Δ, from the isotropic transition by Mitrović's fit, the coherence length from that gap, and the penetration depth from λ and the plasma energy, as means over directions for a crystal without defects."], "caution": "Some of these results are doubtful; see the notes after them.", "structure": {"cell": {"a": 3.962, "c": 15.479}, "sites": [["Ca", "2b", 0, 0, 0.25], ["Zr", "2a", 0, 0, 0], ["Ni", "4f", "1/3", "2/3", 0.1067], ["As", "4f", "1/3", "2/3", 0.6164]], "relaxed_in": "r²SCAN", "starting_structure": "a calculated one, made by putting other elements into a structure from the Materials Project or the Crystallography Open Database and relaxing it with the learned potential PET-OMat"}, "values": {"electron_phonon_coupling_lambda": 0.4, "lambda_by_the_element_that_moves": {"Ca": 0.03, "Zr": 0.09, "Ni": 0.15, "As": 0.12}, "three_lowest_branches_share_of_lambda_percent": 21, "most_strongly_coupled_share_of_the_zone_that_gives_half_of_lambda_percent": 40, "superconducting_temperature_K": 0.21, "superconducting_temperature_at_other_mu_star_K": {"0.10": 0.51, "0.16": 0}, "superconducting_temperature_anisotropic_K": 0.29, "superconducting_temperature_by_mcmillans_formula_K": 0.24, "superconducting_temperature_by_allen_and_dynes_formula_K": 0.25, "superconducting_gap_meV": 0.032, "london_penetration_depth_nm": 69, "coherence_length_nm": 2100, "sommerfeld_coefficient_with_phonon_enhancement_mJ_per_K2_per_mol_of_formula_units": 7.4, "states_of_both_spins_at_fermi_level_per_eV_per_atom": 0.37, "plasma_energy_eV": 3.4, "root_mean_square_fermi_speed_1e6_m_per_s": 0.45, "coupling_weighted_logarithmic_mean_phonon_energy_meV": 13, "coupling_weighted_root_mean_square_phonon_energy_meV": 15, "lambda_times_mean_square_phonon_energy_meV2": 91, "phonon_energy_below_which_half_of_lambda_lies_meV": 12, "highest_phonon_energy_meV": 38}, "ground_state": {"method": "r²SCAN", "program": "dft", "energy_above_hull_meV_per_atom": 0, "magnetic_order": "none"}, "notes_on_the_results": {"notes": ["The anisotropic transition temperature is from equations that let the gap vary over the Fermi surface, and follow the density of states away from the Fermi level. At a quarter of that temperature, the middle 90% of the states at the Fermi level have gaps of 0.021 to 0.053 meV, a spread of 83% of their mean. With a transition under 1 K, that spread is unsure, and isn't among the values.", "With an eighth of the points on the mesh for the Fermi surface, λ comes out within 1%, and the transition within 0.1 K. The full mesh's density of states is within 3% of the converged one. The phonons' own mesh wasn't refined. The phonons were calculated directly at none of the wavevectors that would double the primitive cell, so an instability there could be missed."]}, "run_times": {"this_property": ["r²SCAN single point, 2 runs (12 atoms): 10 s (72 k-points) and 26 s (588 k-points) on 4 vCPUs (Intel Xeon).", "r²SCAN relaxation (12 atoms, 300 k-points, 3 steps): 12 s on 16 vCPUs (Intel Xeon).", "r²SCAN DFPT electron–phonon coupling with its ground state, Boltzmann resistivity and Eliashberg equations (12 atoms, 243 k-points, 9-point q-mesh, 4,608-point fine k- and q-mesh): 40 min on 60 vCPUs (Intel Xeon).", "Together these used 40 vCPU-hours."]}}